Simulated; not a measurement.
{"formula": "La2Cu7In3", "space_group": "P2/m", "property": "relaxed structure and formation energy", "method": {"name": "r²SCAN", "program": "dft", "known_error": "On alloys and other crystals with few anions or none in our tests, it missed measured formation enthalpies by 0.05 eV per atom and volumes by 1.5% on average. Its competing phases and elements may have used any of our builds. Put on one zero, their energies agreed within 0.13 meV per atom in nine of ten, but about one magnetic run in fifty ended in another state."}, "notes": ["A learned potential took the relaxation's first steps, and DFT finished it. No distortion of lower symmetry was looked for, except any that an order of spins or orbitals brings, so the crystal may be unstable against one.", "The hull is built from a list of measured and predicted phases of these elements, in the same method. Most of those were relaxed by a learned potential and then loosely by DFT, which in a few left the potential's cell as it was.", "In our tests the cohesive energies of 22 transition metals missed by 0.4 eV per atom on average, and a compound carries its elements' errors in proportion.", "The states at the Fermi level are averaged over about 0.1 eV.", "A label such as Cu1 counts that element's sites, in the structure's order.", "The formation energy is relative to double hcp La, fcc Cu and tetragonal In.", "Our list of phases has no other structure of this formula, so none was compared."], "values": {"formation_energy_eV_per_atom": -0.261, "energy_above_hull_meV_per_atom": 44, "cohesive_energy_eV_per_atom": 3.79, "band_gap_eV": 0.0, "states_at_fermi_level_per_eV_per_atom": 0.48, "unenhanced_sommerfeld_coefficient_mJ_per_K2_per_mol_of_atoms": 1.13, "density_g_per_cm3": 8.06, "volume_Å3_per_atom": 18.33, "magnetic_order": "none", "dimensions_of_bonding": 3, "is_polar": false, "nearest_neighbours_Å": {"Cu–Cu": 2.51, "Cu–In": 2.64, "La–Cu": 2.95}, "neighbours": {"La": "12 Cu at 2.95 to 3.59 Å and 6 In (2 at 3.38 and 4 at 3.46 Å)", "Cu1 and Cu2": "6 Cu at 2.59 to 2.66 Å, 2 In at 2.64 to 2.68 Å and 4 La at 3.45 to 3.46 Å [icosahedron]", "Cu3": "4 Cu at 2.51 Å, 4 In (2 at 2.66 and 2 at 2.74 Å) and 4 La at 3.59 Å [icosahedron]", "Cu4": "3 Cu (2 at 2.51 and 1 at 2.60 Å), 4 In (2 at 2.75 and 2 at 2.81 Å) and 3 La (1 at 3.12, 1 at 3.18 and 1 at 3.24 Å)", "Cu5": "6 Cu at 2.59 to 2.93 Å, 2 In at 2.75 Å and 3 La (1 at 2.95, 1 at 3.19 and 1 at 3.20 Å)", "In1": "6 Cu (2 at 2.66 and 4 at 2.75 Å), 2 In at 2.95 Å and 4 La at 3.46 Å [distorted icosahedron]", "In2": "7 Cu at 2.64 to 2.81 Å, 1 In at 2.95 Å and 4 La (2 at 3.38 and 2 at 3.46 Å) [distorted icosahedron]"}, "lowest_mixture_of_other_formulas": [{"formula": "LaCu5In", "space_group": "Pnnm", "share_of_atoms": 0.778, "formation_energy_eV_per_atom": -0.233, "structure_is_from": "the Materials Project"}, {"formula": "LaCuIn3", "space_group": "I4mm", "share_of_atoms": 0.139, "formation_energy_eV_per_atom": -0.489, "structure_is_by_analogy": true}, {"formula": "LaIn2", "space_group": "Imma", "share_of_atoms": 0.083, "formation_energy_eV_per_atom": -0.67, "structure_is_from": "the Materials Project"}], "energy_above_that_mixture_meV_per_atom": 44}, "structure": {"cell": {"a": 5.32, "b": 4.297, "c": 9.629, "beta": 92.13}, "sites": [["La", "2m", 0.2641, 0, 0.2453], ["Cu", "1b", 0, 0.5, 0], ["Cu", "1e", 0.5, 0.5, 0], ["Cu", "1f", 0, 0.5, 0.5], ["Cu", "2m", 0.2106, 0, 0.5731], ["Cu", "2m", 0.2477, 0, 0.9389], ["In", "1h", 0.5, 0.5, 0.5], ["In", "2n", 0.2259, 0.5, 0.7609]], "relaxed_in": "r²SCAN", "before_relaxation": {"source": "a guess, made by putting other elements into another crystal's structure, and relaxing or resizing it with learned potentials", "space_group": "P2/m", "cell": {"a": 5.289, "b": 4.248, "c": 9.594, "beta": 92.19}, "sites": [["La", "2m", 0.2643, 0, 0.2459], ["Cu", "1b", 0, 0.5, 0], ["Cu", "1e", 0.5, 0.5, 0], ["Cu", "1f", 0, 0.5, 0.5], ["Cu", "2m", 0.2083, 0, 0.5738], ["Cu", "2m", 0.2482, 0, 0.9397], ["In", "1h", 0.5, 0.5, 0.5], ["In", "2n", 0.2286, 0.5, 0.7603]]}}, "notes_on_the_results": {"notes": ["The relaxed crystal is itself among the listed phases, one built by analogy with a form of La₂Cu₇Al₃.", "No lower state came from starting with parallel spins."]}, "run_times": {"relaxation_and_ground_state": ["The learned potential PET-MAD, first guess at the structure, which DFT may not use (12 atoms): 10 s on 4 vCPUs (AMD EPYC).", "r²SCAN single point, 2 runs (12 atoms): 21 s (150 k-points, light settings) and 26 s (48 k-points, spin-polarised) on 4 vCPUs (Intel Xeon).", "r²SCAN single point, 3 runs (12 atoms): from 12 s to 15 s (both of those: 150 k-points, spin-polarised, light settings) on 16 vCPUs (Intel Xeon), summing to 39 s.", "r²SCAN relaxation, 2 runs (12 atoms): 24 s (432 k-points, 4 steps) and 28 s (180 k-points, 5 steps) on 16 vCPUs.", "r²SCAN single point with band energies (12 atoms, 192 k-points, bands at 289 k-points): 22 s on 16 vCPUs (AMD EPYC).", "Together these used 34 vCPU-minutes."]}}